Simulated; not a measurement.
{"formula": "SrCaGe", "space_group": "Pnma", "property": "Bader charges", "method": {"name": "r²SCAN, with Bader's analysis of the density", "program": "our DFT code", "known_error": "In our tests on over 100 crystals, our DFT code's and VASP's mean charges of an element differed by 0.01 e in the median, and by about 0.3 e at most, in perchlorates, where our DFT code's match a calculation with all the electrons."}, "notes": ["A Bader charge is not an oxidation state: in a salt it's usually smaller, and in an alloy it also counts how the atoms share the space.", "Our own script averages the atoms' charges, and gives any maximum of the density on a bond between two like atoms of a non-metal or metalloid to those atoms."], "structure": {"cell": {"a": 8.123, "b": 4.95, "c": 9.11}, "sites": [["Sr", "4c", 0.0216, 0.25, 0.1789], ["Ca", "4c", 0.1474, 0.25, 0.5748], ["Ge", "4c", 0.2681, 0.25, 0.8953]], "relaxed_in": "r²SCAN", "starting_structure": "a measured one from the Crystallography Open Database"}, "values": {"mean_charges_e": {"Sr": 1.3, "Ca": 1.29, "Ge": -2.58}, "mean_basin_volumes_Å3": {"Sr": 23.1, "Ca": 16.4, "Ge": 52.1}}, "ground_state": {"method": "r²SCAN", "program": "our DFT code", "energy_above_hull_meV_per_atom": 0, "magnetic_order": "none"}, "notes_on_the_results": {"notes": ["The remaining notes are on the crystal's structure and ground state.", "At its size, the gap in r²SCAN is typically 20 to 40% too narrow, by our tests, and can be under half the real one."]}, "run_times": {"this_property": ["Our DFT code, r²SCAN single point with Bader charges (12 atoms, 108 k-points): 22 s on 4 vCPUs (AMD EPYC)."]}}